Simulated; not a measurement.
{"formula": "BaC2", "space_group": "I4/mmm", "property": "relaxed structure and ground state", "method": {"name": "r²SCAN+D4", "program": "dft", "in_general": "The crystal is relaxed with density functional theory in a plane-wave PAW code, using r²SCAN+D4, with spin. That is r²SCAN, a meta-GGA functional, with the D4 correction for dispersion forces. DFT starts from a learned potential's guess (PET-MAD or PET-OMat) where that lies near the starting structure, and from the starting structure too where the guess goes far. A few collinear magnetic orders are tried wherever a moment survives, and the relaxation keeps the starting symmetry unless such an order lowers it. All this is at 0 K, for perfectly ordered crystals, without zero-point energy, spin–orbit coupling or a Hubbard U. D4 adds an attraction between pairs of atoms, whose strength goes by their elements, their numbers of neighbours and their estimated charges, and a term for triples. For many elements the pairs' strength can change abruptly with the number of neighbours, which put steps of up to 40 meV per atom in the energies of their measured crystals as we scaled the cells. Such steps turned up with Be, Na, Mg, K, Ca, Cr, Mn, Fe, Co, Ni, Rb, Sr, Tc, Ru, Pd, In, Sn, Cs, Ba, Eu, Re, Os, Tl and Pb, though seldom with some of them. Smaller ones, of up to about 7 meV per atom, also turned up with some of the other elements, most often Mo and W."}, "notes": ["The dispersion term of r²SCAN+D4 can change abruptly with an atom's number of neighbours. As we scaled measured crystals' cells, this put steps of up to 10 meV per atom in the energies of some with Ba. We didn't check this crystal or its elements' references for such a step. One could make its cell and energy wrong."], "structure": {"cell": {"a": 4.363, "c": 7.229}, "sites": [["Ba", "2a", 0, 0, 0], ["C", "4e", 0, 0, 0.4132]], "relaxed_in": "r²SCAN+D4", "starting_structure": "a calculated one from the Materials Project", "before_relaxation": {"space_group": "I4/mmm", "cell": {"a": 4.407, "c": 7.269}, "sites": [["Ba", "2a", 0, 0, 0], ["C", "4e", 0, 0, 0.413]]}}, "values": {"volume_Å3_per_atom": 22.93, "density_g_per_cm3": 3.89, "formation_energy_eV_per_atom": -0.074, "band_gap_eV": 1.91, "least_direct_gap_eV": 2.61, "magnetic_order": "none"}, "notes_on_the_results": {"notes": ["Relaxed BaC₂: space group I4/mmm, 3 atoms in the primitive cell, 22.93 Å³ per atom, 3.89 g/cm³", "Neighbours: Ba has 10 C (2 at 2.99 and 8 at 3.15 Å). C has 1 C at 1.25 Å and 5 Ba (1 at 2.99 and 4 at 3.15 Å).", "Formation energy: −0.074 eV per atom, from bcc Ba (space group Im-3m) and graphite (space group P6_3/mmc).", "Magnetism: no moments survive from a start with parallel spins.", "Band gap (r²SCAN+D4): 1.91 eV, indirect, from a point near k = (0.3, 0.03, 0.58) to the zone-boundary point k = (0.5, 0.5, 0). The least direct gap is 2.61 eV, at the zone-boundary point k = (0.5, 0.5, 0). Here k is in the reciprocal axes of the conventional cell."]}, "run_times": {"this_calculation": ["r²SCAN+D4 single point, 2 runs (3 atoms): 4 s (600 k-points) and 7 s (128 k-points, spin-polarised) on 4 vCPUs (Intel Xeon).", "r²SCAN+D4 relaxation (3 atoms, 128 k-points, 6 steps): 6 s on 4 vCPUs (Intel Xeon).", "r²SCAN+D4 single point with band energies, 3 runs (3 atoms, 128 k-points): from 8 s (bands at 7 k-points) to 9 s (bands at 37 k-points) on 4 vCPUs (Intel Xeon), summing to 26 s.", "Together these used 2.9 vCPU-minutes."]}}